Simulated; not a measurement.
{"formula": "Na2LaYS4", "space_group": "P2/m", "property": "band gap", "method": {"name": "HSE06, without phonons or spin–orbit coupling, but for the values that name the coupling", "program": "dft", "known_error": "In our tests on 150 semiconductors to which it gave 1 to 4 eV, HSE06 missed the measured gap by 0.3 eV on average, and was up to about 1 eV too narrow in ionic ones."}, "notes": ["HSE06's band edges were sought on its k-mesh, at points where the ground state's bands lie at or near their edges, and where its own levels pointed to a narrower gap. So a place that symmetry doesn't fix is usually taken from those bands, and is only rough.", "Coordinates of k are in the reciprocal axes of the conventional cell."], "structure": {"cell": {"a": 7.034, "b": 4.099, "c": 7.109, "beta": 109.67}, "sites": [["Na", "1a", 0, 0, 0], ["Na", "1f", 0, 0.5, 0.5], ["La", "1e", 0.5, 0.5, 0], ["Y", "1g", 0.5, 0, 0.5], ["S", "2m", 0.2653, 0, 0.7431], ["S", "2n", 0.27, 0.5, 0.2671]], "relaxed_in": "r²SCAN", "starting_structure": "a calculated one from the Alexandria database"}, "values": {"band_gap_eV": 3.29, "gap_type": "indirect", "valence_top_at": "near k = (0, 0.16, 0)", "conduction_bottom_at": "zone-boundary point k = (0.5, 0.5, −0.5)", "least_direct_gap_eV": 3.33, "least_direct_gap_at": "Γ", "band_gap_with_spin_orbit_eV": 3.26}, "ground_state": {"method": "r²SCAN", "program": "dft", "energy_above_hull_meV_per_atom": 12, "band_gap_eV": 2.79, "magnetic_order": "none"}, "notes_on_the_results": {"notes": ["The gap with spin–orbit coupling is HSE06's, less the 0.03 eV that the coupling takes from the gap in r²SCAN on this structure."]}, "run_times": {"this_property": ["HSE06 single point with band energies (8 atoms, 54 k-points, bands at 7 k-points): 13 s on 16 vCPUs (Intel Xeon).", "r²SCAN+SOC single point with band energies (8 atoms, 54 k-points, with a search for the band edges over many further k-points): 8 s on 16 vCPUs (Intel Xeon).", "Together these used 5.6 vCPU-minutes.", "Of these, the runs added for a study of the band edges with spin–orbit coupling (methods run: r²SCAN+SOC) used 2.1 vCPU-minutes.", "A calculation may also rest on runs that weren't added for it."]}}